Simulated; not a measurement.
{"formula": "AgFeS2", "space_group": "I-42d", "property": "shifts of the vibrations at Γ with pressure", "method": {"name": "harmonic modes at Γ, from force constants by displacements in r²SCAN, in cells with 2% less and more volume, with the shape and atoms relaxed, in the same magnetic order", "program": "The DFT code, with our own scripts for the modes and their slopes", "known_error": "We haven't tested a magnet's slopes against measurement, but in 14 insulators without moments, half of 62 measured slopes, all under 10 cm⁻¹ per GPa, were met within 0.4."}, "notes": ["A Grüneisen parameter is −d ln ν/d ln V, and a slope is that times the frequency over the bulk modulus, both at zero pressure and 0 K.", "Under 50 cm⁻¹ neither a Grüneisen parameter nor a slope counts as a value, since a small error in the forces can change them much.", "In our tests, two codes' Grüneisen parameters differed by up to 0.15 for lines above 170 cm⁻¹, and mostly by up to 0.4 for those from 90 to 150, and none under 90 was compared. For a line near 90 cm⁻¹ that pressure softens fast, they were −5.9 and −4.4.", "Polar modes are taken at their transverse frequencies.", "The remaining notes are on the crystal's structure and ground state.", "r²SCAN's large moments can open a gap in a chalcogenide or pnictide of Fe, Co or Ni that is really a metal, as FeSe is, though a real gap may also be over twice as wide.", "r²SCAN can choose the wrong magnetic order, or give one to a crystal that really has none."], "values": {"highest_mode_slope_cm-1_per_GPa": 7.9, "highest_mode_gruneisen_parameter": 1.42, "least_gruneisen_parameter_of_modes_from_50_cm-1": -0.4, "modes": [{"frequency_cm-1": 40, "symmetry": "E", "allowed_in": "Raman and infrared", "gruneisen_parameter": null, "slope_cm-1_per_GPa": null, "kinetic_energy_and_motion": "Ag 81%"}, {"frequency_cm-1": 53, "symmetry": "B1", "allowed_in": "Raman", "gruneisen_parameter": -0.1, "slope_cm-1_per_GPa": -0.1, "kinetic_energy_and_motion": "Ag 91%"}, {"frequency_cm-1": 64, "symmetry": "B2", "allowed_in": "Raman and infrared", "gruneisen_parameter": -0.4, "slope_cm-1_per_GPa": -0.4, "kinetic_energy_and_motion": "Ag 46%, Fe 38%, S 17%"}, {"frequency_cm-1": 96, "symmetry": "E", "allowed_in": "Raman and infrared", "gruneisen_parameter": 0.4, "slope_cm-1_per_GPa": 0.6, "kinetic_energy_and_motion": "Fe 43%, Ag 38%, S 20%"}, {"frequency_cm-1": 163, "symmetry": "E", "allowed_in": "Raman and infrared", "gruneisen_parameter": 1.0, "slope_cm-1_per_GPa": 2.4, "kinetic_energy_and_motion": "Fe 51%, S 31%, Ag 19%"}, {"frequency_cm-1": 182, "symmetry": "B1", "allowed_in": "Raman", "gruneisen_parameter": 0.55, "slope_cm-1_per_GPa": 1.5, "kinetic_energy_and_motion": "Fe 56%, S 35%"}, {"frequency_cm-1": 208, "symmetry": "E", "allowed_in": "Raman and infrared", "gruneisen_parameter": 2.01, "slope_cm-1_per_GPa": 6.3, "kinetic_energy_and_motion": "S 83%"}, {"frequency_cm-1": 208, "symmetry": "B2", "allowed_in": "Raman and infrared", "gruneisen_parameter": 1.46, "slope_cm-1_per_GPa": 4.6, "kinetic_energy_and_motion": "S 83%"}, {"frequency_cm-1": 232, "symmetry": "A2", "allowed_in": "neither Raman nor infrared", "gruneisen_parameter": 1.45, "slope_cm-1_per_GPa": 5.1, "kinetic_energy_and_motion": "S 100%"}, {"frequency_cm-1": 270, "symmetry": "A1", "allowed_in": "Raman", "gruneisen_parameter": 1.35, "slope_cm-1_per_GPa": 5.5, "kinetic_energy_and_motion": "S 100%"}, {"frequency_cm-1": 307, "symmetry": "B1", "allowed_in": "Raman", "gruneisen_parameter": 1.47, "slope_cm-1_per_GPa": 6.8, "kinetic_energy_and_motion": "S 60%, Fe 40%; stretches Fe–S"}, {"frequency_cm-1": 308, "symmetry": "E", "allowed_in": "Raman and infrared", "gruneisen_parameter": 1.43, "slope_cm-1_per_GPa": 6.7, "kinetic_energy_and_motion": "S 53%, Fe 47%; stretches Fe–S"}, {"frequency_cm-1": 351, "symmetry": "A2", "allowed_in": "neither Raman nor infrared", "gruneisen_parameter": 0.96, "slope_cm-1_per_GPa": 5.1, "kinetic_energy_and_motion": "S 100%; stretches Fe–S"}, {"frequency_cm-1": 359, "symmetry": "E", "allowed_in": "Raman and infrared", "gruneisen_parameter": 1.61, "slope_cm-1_per_GPa": 8.8, "kinetic_energy_and_motion": "S 70%, Fe 30%; stretches Fe–S"}, {"frequency_cm-1": 368, "symmetry": "B2", "allowed_in": "Raman and infrared", "gruneisen_parameter": 1.42, "slope_cm-1_per_GPa": 7.9, "kinetic_energy_and_motion": "S 72%, Fe 28%; stretches Fe–S"}], "bulk_modulus_GPa": 66, "percent_change_of_axes_for_1_percent_of_volume": {"a": 0.27, "c": 0.46}}, "structure": {"cell": {"a": 5.653, "c": 10.398}, "sites": [["Ag", "4a", 0, 0, 0], ["Fe", "4b", 0, 0, 0.5], ["S", "8d", 0.2947, 0.25, 0.125]], "relaxed_in": "r²SCAN", "starting_structure": "a measured one from the Crystallography Open Database"}, "ground_state": {"method": "r²SCAN", "program": "dft", "energy_above_hull_meV_per_atom": 0, "magnetic_order": "antiferromagnetic"}, "notes_on_the_results": {"notes": ["A separate calculation of its harmonic spectrum, by frozen waves, found no imaginary mode at its own wavevectors."]}, "run_times": {"this_property": ["r²SCAN relaxation in a fixed cell, 5 runs (8 atoms, 245 k-points, spin-polarised): from 9 s (1 step) to 16 s (2 steps) on 16 vCPUs (AMD EPYC), summing to 62 s.", "r²SCAN finite-difference Γ-point phonons with their ground state, 4 runs (8 atoms, spin-polarised): from 3.1 min (147 k-points) to 12 min (600 k-points) on 16 vCPUs (Intel Xeon), summing to 33 min.", "Together these used 9.0 vCPU-hours."]}}